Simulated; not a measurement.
{"material": "amorphous Si₀.₇Ta₀.₃O₁.₃₁N₀.₅₆ on GaN", "family": "amorphous insulators on GaN and silicon carbide", "design": {"channel": "GaN", "host": "Si", "guest": "Ta", "share": 0.3, "nitrogen": 0.3}, "what": "one periodic stack of amorphous Si₀.₇Ta₀.₃O₁.₃₁N₀.₅₆ and GaN(0001), with two interfaces", "formula": "Ga120Ta13H18N147O61Si30", "method": "Quenched from the melt with the learned potential PET-MAD, and partly relaxed in r²SCAN with the channel's inner planes held. The barriers use this stack's line-up, HSE06 edges for the channel, and dielectric-dependent PBE0 edges for the vibrating glass. The channel is two mirrored halves, whose backs are capped with hydrogen and face each other across a gap.", "check_against_measurements": {"summary": "Barriers for holes were compared with 18 photoemission values from three groups, mostly of simple oxides on GaN. A change of insulator within one group's values was 0.63 eV off, against 1.03 eV for predicting no change, but among the metal oxides alone it was hardly better than predicting no change. Barriers for electrons failed the same check (1.6 eV off, no better than no change), and oxynitrides, the interface's own dipole and the other properties are unchecked.", "properties": {"barrier for holes": {"bar": "missed, with an error in a change of 0.63 eV, where 0.5 was allowed and predicting no change gives 1.03", "least_change_taken_as_resolved": "0.65 eV"}}, "failed": {"barrier for electrons": "an error in a change of 1.63 eV, against a bar of 0.50 and 1.60 for predicting no change"}}, "known_limit": "Against 12 measured cases on GaN and SiC, ten of this method's conduction edges were within about 0.8 eV, as often high as low. MgO's was about 3 eV too low, and that of an oxide of Al and Ti 1.5 eV too high. So a change in the barrier for electrons between insulators was no better than predicting none.", "caveats": ["By our own rule, a cell is partly crystallised if its cations' strongest Bragg peak is over half a perfect crystal's. Glassy ones have 0.15 to 0.4 of it, and some lie between.", "The hybrid's gaps of these glasses can miss those of real films by about 2 eV either way. Silica's is 9.9 eV against a measured 8.9 (Afanas'ev and Stesmans, 2000), and MgO's barriers on GaN are 2.3 eV for holes and 0.1 for electrons, against a measured 1.2 and 2.8 (Supardan and colleagues, 2019)."], "against_photoemission": "This very pair wasn't compared. In the check's SiO₂ on GaN, the barrier for holes is within 0.1 eV of the median of 2 series of measurements (whose values span 1.2 eV). Nitrogen moves the valence edge, and this design may miss by another amount.", "quench_ps": 13.8, "partly_crystallised": false, "strongest_bragg_peak_of_the_cations": 0.232, "barriers_ev": {"electrons": 1.705, "holes": 0.701}, "r2scan_gap_at_one_k_point_ev": 0.639, "largest_force_left_ev_angstrom": 0.147, "structure_from_learned_potential": {"lattice_angstrom": [[9.567, 5.524, 0.0], [-9.567, 5.524, 0.0], [0.0, 0.0, 47.465]], "sites_fractional": [["Ga", 0.0013, 0.5002, 0.5898], ["Ga", 0.1669, 0.8423, 0.5928], ["Ga", 0.0007, 0.0034, 0.5907], ["Ga", 0.1617, 0.3303, 0.5932], ["Ga", 0.3272, 0.6707, 0.5904], ["Ga", 0.3344, 0.1727, 0.5902], ["Ga", 0.4963, 0.5061, 0.5916], ["Ga", 0.6753, 0.8364, 0.5933], ["Ga", 0.5021, 0.0099, 0.5914], ["Ga", 0.6694, 0.3417, 0.5904], ["Ga", 0.8346, 0.6708, 0.5898], ["Ga", 0.8315, 0.1674, 0.5912], ["N", 0.1645, 0.6741, 0.5774], ["N", 0.3351, 0.0045, 0.5775], ["N", 0.1672, 0.1693, 0.5776], ["N", 0.3263, 0.5013, 0.5783], ["N", 0.5034, 0.8382, 0.581], ["N", 0.5016, 0.343, 0.5772], ["N", 0.6651, 0.6678, 0.5777], ["N", 0.8327, 0.0019, 0.5771], ["N", 0.6668, 0.172, 0.5773], ["N", 0.8361, 0.5038, 0.5767], ["N", 0.0011, 0.8368, 0.5772], ["N", 0.9989, 0.3318, 0.5775], ["Ga", 0.166, 0.6681, 0.5364], ["Ga", 0.3333, 0.0003, 0.5366], ["Ga", 0.1666, 0.1671, 0.5366], ["Ga", 0.3318, 0.4992, 0.5369], ["Ga", 0.5015, 0.8345, 0.5375], ["Ga", 0.5006, 0.3351, 0.5364], ["Ga", 0.6662, 0.6665, 0.5366], ["Ga", 0.8331, 1.0, 0.5366], ["Ga", 0.667, 0.1675, 0.5364], ["Ga", 0.8335, 0.5002, 0.5361], ["Ga", 0.0007, 0.8338, 0.5365], ["Ga", 0.0, 0.3325, 0.5366], ["N", 0.0, 0.5, 0.5229], ["N", 0.1667, 0.8333, 0.5229], ["N", 0.0, 0.0, 0.5229], ["N", 0.1667, 0.3333, 0.5229], ["N", 0.3333, 0.6667, 0.5229], ["N", 0.3333, 0.1667, 0.5229], ["N", 0.5, 0.5, 0.5229], ["N", 0.6667, 0.8333, 0.5229], ["N", 0.5, 0.0, 0.5229], ["N", 0.6667, 0.3333, 0.5229], ["N", 0.8333, 0.6667, 0.5229], ["N", 0.8333, 0.1667, 0.5229], ["Ga", 0.0, 0.5, 0.4817], ["Ga", 0.1667, 0.8333, 0.4817], ["Ga", 0.0, 0.0, 0.4817], ["Ga", 0.1667, 0.3333, 0.4817], ["Ga", 0.3333, 0.6667, 0.4817], ["Ga", 0.3333, 0.1667, 0.4817], ["Ga", 0.5, 0.5, 0.4817], ["Ga", 0.6667, 0.8333, 0.4817], ["Ga", 0.5, 0.0, 0.4817], ["Ga", 0.6667, 0.3333, 0.4817], ["Ga", 0.8333, 0.6667, 0.4817], ["Ga", 0.8333, 0.1667, 0.4817], ["N", 0.1667, 0.6667, 0.4682], ["N", 0.3333, 1.0, 0.4682], ["N", 0.1667, 0.1667, 0.4682], ["N", 0.3333, 0.5, 0.4682], ["N", 0.5, 0.8333, 0.4682], ["N", 0.5, 0.3333, 0.4682], ["N", 0.6667, 0.6667, 0.4682], ["N", 0.8333, 1.0, 0.4682], ["N", 0.6667, 0.1667, 0.4682], ["N", 0.8333, 0.5, 0.4682], ["N", 0.0, 0.8333, 0.4682], ["N", 1.0, 0.3333, 0.4682], ["Ga", 0.1667, 0.6667, 0.427], ["Ga", 0.3333, 1.0, 0.427], ["Ga", 0.1667, 0.1667, 0.427], ["Ga", 0.3333, 0.5, 0.427], ["Ga", 0.5, 0.8333, 0.427], ["Ga", 0.5, 0.3333, 0.427], ["Ga", 0.6667, 0.6667, 0.427], ["Ga", 0.8333, 1.0, 0.427], ["Ga", 0.6667, 0.1667, 0.427], ["Ga", 0.8333, 0.5, 0.427], ["Ga", 0.0, 0.8333, 0.427], ["Ga", 1.0, 0.3333, 0.427], ["N", 0.0, 0.5, 0.4135], ["N", 0.1667, 0.8333, 0.4135], ["N", 0.0, 0.0, 0.4135], ["N", 0.1667, 0.3333, 0.4135], ["N", 0.3333, 0.6667, 0.4135], ["N", 0.3333, 0.1667, 0.4135], ["N", 0.5, 0.5, 0.4135], ["N", 0.6667, 0.8333, 0.4135], ["N", 0.5, 0.0, 0.4135], ["N", 0.6667, 0.3333, 0.4135], ["N", 0.8333, 0.6667, 0.4135], ["N", 0.8333, 0.1667, 0.4135], ["Ga", 0.0, 0.5, 0.3723], ["Ga", 0.1667, 0.8333, 0.3723], ["Ga", 0.0, 0.0, 0.3723], ["Ga", 0.1667, 0.3333, 0.3723], ["Ga", 0.3333, 0.6667, 0.3723], ["Ga", 0.3333, 0.1667, 0.3723], ["Ga", 0.5, 0.5, 0.3723], ["Ga", 0.6667, 0.8333, 0.3723], ["Ga", 0.5, 0.0, 0.3723], ["Ga", 0.6667, 0.3333, 0.3723], ["Ga", 0.8333, 0.6667, 0.3723], ["Ga", 0.8333, 0.1667, 0.3723], ["N", 0.1667, 0.6667, 0.3588], ["N", 0.3333, 1.0, 0.3588], ["N", 0.1667, 0.1667, 0.3588], ["N", 0.3333, 0.5, 0.3588], ["N", 0.5, 0.8333, 0.3588], ["N", 0.5, 0.3333, 0.3588], ["N", 0.6667, 0.6667, 0.3588], ["N", 0.8333, 1.0, 0.3588], ["N", 0.6667, 0.1667, 0.3588], ["N", 0.8333, 0.5, 0.3588], ["N", 0.0, 0.8333, 0.3588], ["N", 1.0, 0.3333, 0.3588], ["H", 0.3333, 1.0, 0.3373], ["H", 0.1667, 0.1667, 0.3373], ["H", 0.3333, 0.5, 0.3373], ["H", 0.5, 0.8333, 0.3373], ["H", 0.6667, 0.6667, 0.3373], ["H", 0.6667, 0.1667, 0.3373], ["H", 0.8333, 0.5, 0.3373], ["H", 0.0, 0.8333, 0.3373], ["H", 1.0, 0.3333, 0.3373], ["Ga", 0.9971, 0.4995, 0.0016], ["Ga", 0.1613, 0.8308, 0.0059], ["Ga", 0.0023, 0.0051, 0.9951], ["Ga", 0.1673, 0.3355, 0.0069], ["Ga", 0.3317, 0.6673, 0.0005], ["Ga", 0.3389, 0.1709, 0.0004], ["Ga", 0.5003, 0.5007, 0.999], ["Ga", 0.6616, 0.8303, 0.9965], ["Ga", 0.4953, 0.9962, 0.003], ["Ga", 0.6657, 0.3388, 0.0011], ["Ga", 0.8364, 0.6686, 0.0017], ["Ga", 0.8241, 0.1622, 0.9987], ["N", 0.1648, 0.6634, 0.0146], ["N", 0.3308, 0.0006, 0.0158], ["N", 0.1666, 0.1666, 0.0123], ["N", 0.3334, 0.5005, 0.0147], ["N", 0.5002, 0.831, 0.0146], ["N", 0.4991, 0.3376, 0.0142], ["N", 0.6679, 0.6688, 0.0122], ["N", 0.8325, 0.9981, 0.0107], ["N", 0.6633, 0.1689, 0.0135], ["N", 0.8338, 0.5031, 0.0158], ["N", 0.9968, 0.8405, 0.0139], ["N", 0.995, 0.3278, 0.0127], ["Ga", 0.167, 0.6655, 0.0555], ["Ga", 0.3341, 0.001, 0.056], ["Ga", 0.1662, 0.164, 0.0547], ["Ga", 0.3353, 0.5015, 0.0556], ["Ga", 0.5009, 0.8327, 0.055], ["Ga", 0.5001, 0.3344, 0.0548], ["Ga", 0.6667, 0.6676, 0.0539], ["Ga", 0.8331, 0.9987, 0.053], ["Ga", 0.6666, 0.1675, 0.0548], ["Ga", 0.8331, 0.5006, 0.0557], ["Ga", 0.9983, 0.8346, 0.0551], ["Ga", 0.9975, 0.3321, 0.0552], ["N", 0.0, 0.5, 0.0682], ["N", 0.1667, 0.8333, 0.0682], ["N", 0.0, 0.0, 0.0682], ["N", 0.1667, 0.3333, 0.0682], ["N", 0.3333, 0.6667, 0.0682], ["N", 0.3333, 0.1667, 0.0682], ["N", 0.5, 0.5, 0.0682], ["N", 0.6667, 0.8333, 0.0682], ["N", 0.5, 0.0, 0.0682], ["N", 0.6667, 0.3333, 0.0682], ["N", 0.8333, 0.6667, 0.0682], ["N", 0.8333, 0.1667, 0.0682], ["Ga", 0.0, 0.5, 0.1094], ["Ga", 0.1667, 0.8333, 0.1094], ["Ga", 0.0, 0.0, 0.1094], ["Ga", 0.1667, 0.3333, 0.1094], ["Ga", 0.3333, 0.6667, 0.1094], ["Ga", 0.3333, 0.1667, 0.1094], ["Ga", 0.5, 0.5, 0.1094], ["Ga", 0.6667, 0.8333, 0.1094], ["Ga", 0.5, 0.0, 0.1094], ["Ga", 0.6667, 0.3333, 0.1094], ["Ga", 0.8333, 0.6667, 0.1094], ["Ga", 0.8333, 0.1667, 0.1094], ["N", 0.1667, 0.6667, 0.1229], ["N", 0.3333, 1.0, 0.1229], ["N", 0.1667, 0.1667, 0.1229], ["N", 0.3333, 0.5, 0.1229], ["N", 0.5, 0.8333, 0.1229], ["N", 0.5, 0.3333, 0.1229], ["N", 0.6667, 0.6667, 0.1229], ["N", 0.8333, 1.0, 0.1229], ["N", 0.6667, 0.1667, 0.1229], ["N", 0.8333, 0.5, 0.1229], ["N", 0.0, 0.8333, 0.1229], ["N", 1.0, 0.3333, 0.1229], ["Ga", 0.1667, 0.6667, 0.1642], ["Ga", 0.3333, 1.0, 0.1642], ["Ga", 0.1667, 0.1667, 0.1642], ["Ga", 0.3333, 0.5, 0.1642], ["Ga", 0.5, 0.8333, 0.1642], ["Ga", 0.5, 0.3333, 0.1642], ["Ga", 0.6667, 0.6667, 0.1642], ["Ga", 0.8333, 1.0, 0.1642], ["Ga", 0.6667, 0.1667, 0.1642], ["Ga", 0.8333, 0.5, 0.1642], ["Ga", 0.0, 0.8333, 0.1642], ["Ga", 1.0, 0.3333, 0.1642], ["N", 0.0, 0.5, 0.1776], ["N", 0.1667, 0.8333, 0.1776], ["N", 0.0, 0.0, 0.1776], ["N", 0.1667, 0.3333, 0.1776], ["N", 0.3333, 0.6667, 0.1776], ["N", 0.3333, 0.1667, 0.1776], ["N", 0.5, 0.5, 0.1776], ["N", 0.6667, 0.8333, 0.1776], ["N", 0.5, 0.0, 0.1776], ["N", 0.6667, 0.3333, 0.1776], ["N", 0.8333, 0.6667, 0.1776], ["N", 0.8333, 0.1667, 0.1776], ["Ga", 0.0, 0.5, 0.2189], ["Ga", 0.1667, 0.8333, 0.2189], ["Ga", 0.0, 0.0, 0.2189], ["Ga", 0.1667, 0.3333, 0.2189], ["Ga", 0.3333, 0.6667, 0.2189], ["Ga", 0.3333, 0.1667, 0.2189], ["Ga", 0.5, 0.5, 0.2189], ["Ga", 0.6667, 0.8333, 0.2189], ["Ga", 0.5, 0.0, 0.2189], ["Ga", 0.6667, 0.3333, 0.2189], ["Ga", 0.8333, 0.6667, 0.2189], ["Ga", 0.8333, 0.1667, 0.2189], ["N", 0.1667, 0.6667, 0.2324], ["N", 0.3333, 1.0, 0.2324], ["N", 0.1667, 0.1667, 0.2324], ["N", 0.3333, 0.5, 0.2324], ["N", 0.5, 0.8333, 0.2324], ["N", 0.5, 0.3333, 0.2324], ["N", 0.6667, 0.6667, 0.2324], ["N", 0.8333, 1.0, 0.2324], ["N", 0.6667, 0.1667, 0.2324], ["N", 0.8333, 0.5, 0.2324], ["N", 0.0, 0.8333, 0.2324], ["N", 1.0, 0.3333, 0.2324], ["H", 0.3333, 1.0, 0.2538], ["H", 0.1667, 0.1667, 0.2538], ["H", 0.3333, 0.5, 0.2538], ["H", 0.5, 0.8333, 0.2538], ["H", 0.6667, 0.6667, 0.2538], ["H", 0.6667, 0.1667, 0.2538], ["H", 0.8333, 0.5, 0.2538], ["H", 0.0, 0.8333, 0.2538], ["H", 1.0, 0.3333, 0.2538], ["N", 0.7357, 0.2302, 0.8266], ["O", 0.5799, 0.9954, 0.7369], ["Si", 0.6165, 0.885, 0.7515], ["O", 0.5535, 0.0118, 0.9066], ["Si", 0.7429, 0.8972, 0.8411], ["Si", 0.9913, 0.5679, 0.9011], ["O", 0.8416, 0.7622, 0.9159], ["O", 0.7504, 0.2103, 0.7717], ["O", 0.7798, 0.8926, 0.8746], ["O", 0.7949, 0.1279, 0.6284], ["Si", 0.5595, 0.6214, 0.7207], ["Si", 0.5244, 0.12, 0.887], ["N", 0.2221, 0.5054, 0.6682], ["Si", 0.3408, 0.1617, 0.928], ["Ta", 0.0087, 0.0187, 0.6934], ["O", 0.9589, 0.9832, 0.7322], ["Si", 0.8918, 0.8483, 0.886], ["Ta", 0.6117, 0.9771, 0.9422], ["N", 0.8545, 0.0169, 0.6734], ["Si", 0.8372, 0.4981, 0.9517], ["N", 0.8926, 0.6116, 0.7391], ["Ta", 0.8513, 0.5145, 0.6463], ["Ta", 0.4217, 0.6367, 0.6559], ["N", 0.2731, 0.3238, 0.7836], ["Ta", 0.8024, 0.362, 0.8551], ["Ta", 0.3613, 0.5256, 0.7807], ["O", 0.1325, 0.2143, 0.6852], ["N", 0.6709, 0.1255, 0.6775], ["N", 0.5939, 0.8977, 0.8334], ["Si", 0.9239, 0.0403, 0.7615], ["Si", 0.3581, 0.0672, 0.6934], ["O", 0.8877, 0.6697, 0.9621], ["O", 0.1838, 0.9899, 0.6853], ["O", 0.989, 0.9888, 0.6285], ["O", 0.5283, 0.4607, 0.8021], ["O", 0.1665, 0.8465, 0.9669], ["O", 0.4397, 0.5453, 0.7446], ["Ta", 0.3518, 0.0082, 0.8222], ["Si", 0.3872, 0.5697, 0.8832], ["O", 0.4423, 0.6302, 0.9143], ["O", 0.5074, 0.0629, 0.6317], ["O", 0.139, 0.2954, 0.631], ["Si", 0.0737, 0.3564, 0.8908], ["N", 0.9988, 0.489, 0.6295], ["Si", 0.4188, 0.3023, 0.7904], ["O", 0.0313, 0.987, 0.9012], ["O", 0.468, 0.785, 0.7701], ["O", 0.1515, 0.9043, 0.8214], ["N", 0.224, 0.5713, 0.7818], ["O", 0.8449, 0.6602, 0.6287], ["N", 0.02, 0.0068, 0.9542], ["N", 0.6107, 0.8105, 0.9561], ["O", 0.5117, 0.5531, 0.8675], ["O", 0.7125, 0.8132, 0.6306], ["O", 0.979, 0.4379, 0.7577], ["Ta", 0.0143, 0.8334, 0.9361], ["Ta", 0.557, 0.1507, 0.7498], ["Si", 0.1716, 0.1747, 0.8035], ["N", 0.4951, 0.0439, 0.7924], ["O", 0.4672, 0.2054, 0.9067], ["O", 0.3721, 0.208, 0.6277], ["Ta", 0.0117, 0.6186, 0.7665], ["O", 0.8508, 0.0575, 0.8302], ["Si", 0.5179, 0.9836, 0.6618], ["O", 0.3747, 0.6885, 0.8648], ["O", 0.4892, 0.5219, 0.9613], ["O", 0.9749, 0.2015, 0.7527], ["O", 0.2524, 0.9817, 0.9239], ["N", 0.7811, 0.4486, 0.6845], ["O", 0.2409, 0.4227, 0.8836], ["Si", 0.4655, 0.6442, 0.9483], ["O", 0.8413, 0.4946, 0.918], ["O", 0.9561, 0.5425, 0.8682], ["Si", 0.9769, 0.2239, 0.8334], ["N", 0.9664, 0.3068, 0.862], ["N", 0.6778, 0.3064, 0.726], ["N", 0.4553, 0.9555, 0.9632], ["O", 0.2915, 0.6788, 0.6298], ["Si", 0.1902, 0.8529, 0.6627], ["O", 0.0148, 0.2191, 0.9128], ["Ta", 0.9568, 0.7796, 0.8239], ["N", 0.6714, 0.3527, 0.6311], ["Ta", 0.6165, 0.57, 0.8347], ["O", 0.1158, 0.2072, 0.8328], ["N", 0.3645, 0.1436, 0.9629], ["O", 0.4682, 0.5485, 0.6294], ["Ta", 0.6708, 0.0681, 0.8048], ["N", 0.0869, 0.6817, 0.669], ["O", 0.9592, 0.475, 0.9645], ["Si", 0.1427, 0.5886, 0.6501], ["O", 0.5091, 0.2766, 0.7683], ["N", 0.9368, 0.6254, 0.8029], ["O", 0.3307, 0.7919, 0.8159], ["O", 0.9582, 0.2915, 0.6709], ["O", 0.4488, 0.6248, 0.8176], ["N", 0.7549, 0.7629, 0.825], ["Si", 0.7622, 0.4925, 0.719], ["N", 0.3613, 0.9307, 0.6777], ["Si", 0.8547, 0.8977, 0.6479], ["Si", 0.6608, 0.2697, 0.6899], ["O", 0.2057, 0.7902, 0.7659], ["O", 0.1931, 0.8931, 0.6302], ["O", 0.7002, 0.4699, 0.8461], ["O", 0.237, 0.2206, 0.9229], ["O", 0.3893, 0.0846, 0.7269], ["O", 0.6452, 0.5413, 0.7197], ["O", 0.0703, 0.4808, 0.9084], ["O", 0.4973, 0.6148, 0.6897], ["O", 0.6856, 0.2509, 0.8834], ["Si", 0.3169, 0.9737, 0.9554], ["N", 0.9451, 0.775, 0.8627], ["O", 0.9777, 0.292, 0.8028], ["O", 0.9201, 0.8408, 0.6737], ["O", 0.6857, 0.3968, 0.9645], ["N", 0.4907, 0.2181, 0.6777], ["N", 0.32, 0.1649, 0.8119], ["Si", 0.8222, 0.1447, 0.6616], ["O", 0.0356, 0.0477, 0.7868], ["O", 0.329, 0.6374, 0.9629], ["N", 0.4289, 0.0492, 0.8578], ["O", 0.6412, 0.7845, 0.7305], ["O", 0.7636, 0.1173, 0.9611], ["N", 0.7549, 0.9677, 0.7743], ["Si", 0.0675, 0.1156, 0.9243], ["Si", 0.5097, 0.222, 0.6413], ["Si", 0.436, 0.7514, 0.8338], ["O", 0.5241, 0.8422, 0.6574], ["Si", 0.119, 0.3261, 0.6631], ["O", 0.0731, 0.7255, 0.9139], ["Si", 0.3099, 0.748, 0.7808], ["Si", 0.9213, 0.2888, 0.7707]]}, "structure_after_r2scan": {"lattice_angstrom": [[9.567, 5.524, 0.0], [-9.567, 5.524, 0.0], [0.0, 0.0, 47.465]], "sites_fractional": [["Ga", 0.0031, 0.4985, 0.5898], ["Ga", 0.1683, 0.8402, 0.5927], ["Ga", 0.0023, 0.0018, 0.5902], ["Ga", 0.1628, 0.3282, 0.593], ["Ga", 0.3286, 0.6686, 0.5906], ["Ga", 0.3359, 0.1706, 0.5901], ["Ga", 0.4974, 0.5042, 0.5911], ["Ga", 0.6776, 0.8345, 0.593], ["Ga", 0.503, 0.0068, 0.5912], ["Ga", 0.6703, 0.3391, 0.5902], ["Ga", 0.836, 0.6685, 0.5898], ["Ga", 0.833, 0.1651, 0.5912], ["N", 0.1664, 0.6724, 0.5774], ["N", 0.3365, 0.0027, 0.5774], ["N", 0.1693, 0.168, 0.5775], ["N", 0.3274, 0.4998, 0.5782], ["N", 0.5049, 0.836, 0.5809], ["N", 0.5029, 0.3412, 0.5771], ["N", 0.6668, 0.6658, 0.5774], ["N", 0.8343, 0.0004, 0.5769], ["N", 0.668, 0.1696, 0.5773], ["N", 0.8372, 0.5017, 0.5766], ["N", 0.0024, 0.8346, 0.5772], ["N", 1.0, 0.3298, 0.5774], ["Ga", 0.1663, 0.6681, 0.5366], ["Ga", 0.3334, 0.0, 0.5366], ["Ga", 0.1669, 0.1671, 0.5366], ["Ga", 0.3318, 0.4991, 0.5369], ["Ga", 0.5016, 0.8342, 0.5376], ["Ga", 0.5007, 0.3349, 0.5364], ["Ga", 0.6666, 0.6664, 0.5366], ["Ga", 0.8334, 0.9999, 0.5365], ["Ga", 0.6672, 0.1672, 0.5365], ["Ga", 0.8338, 0.5001, 0.5361], ["Ga", 0.0009, 0.8336, 0.5365], ["Ga", 0.0001, 0.3322, 0.5366], ["N", 0.0, 0.5, 0.5229], ["N", 0.1667, 0.8333, 0.5229], ["N", 0.0, 0.0, 0.5229], ["N", 0.1667, 0.3333, 0.5229], ["N", 0.3333, 0.6667, 0.5229], ["N", 0.3333, 0.1667, 0.5229], ["N", 0.5, 0.5, 0.5229], ["N", 0.6667, 0.8333, 0.5229], ["N", 0.5, 0.0, 0.5229], ["N", 0.6667, 0.3333, 0.5229], ["N", 0.8333, 0.6667, 0.5229], ["N", 0.8333, 0.1667, 0.5229], ["Ga", 0.0, 0.5, 0.4817], ["Ga", 0.1667, 0.8333, 0.4817], ["Ga", 0.0, 0.0, 0.4817], ["Ga", 0.1667, 0.3333, 0.4817], ["Ga", 0.3333, 0.6667, 0.4817], ["Ga", 0.3333, 0.1667, 0.4817], ["Ga", 0.5, 0.5, 0.4817], ["Ga", 0.6667, 0.8333, 0.4817], ["Ga", 0.5, 0.0, 0.4817], ["Ga", 0.6667, 0.3333, 0.4817], ["Ga", 0.8333, 0.6667, 0.4817], ["Ga", 0.8333, 0.1667, 0.4817], ["N", 0.1667, 0.6667, 0.4682], ["N", 0.3333, 1.0, 0.4682], ["N", 0.1667, 0.1667, 0.4682], ["N", 0.3333, 0.5, 0.4682], ["N", 0.5, 0.8333, 0.4682], ["N", 0.5, 0.3333, 0.4682], ["N", 0.6667, 0.6667, 0.4682], ["N", 0.8333, 1.0, 0.4682], ["N", 0.6667, 0.1667, 0.4682], ["N", 0.8333, 0.5, 0.4682], ["N", 0.0, 0.8333, 0.4682], ["N", 1.0, 0.3333, 0.4682], ["Ga", 0.1667, 0.6667, 0.427], ["Ga", 0.3333, 1.0, 0.427], ["Ga", 0.1667, 0.1667, 0.427], ["Ga", 0.3333, 0.5, 0.427], ["Ga", 0.5, 0.8333, 0.427], ["Ga", 0.5, 0.3333, 0.427], ["Ga", 0.6667, 0.6667, 0.427], ["Ga", 0.8333, 1.0, 0.427], ["Ga", 0.6667, 0.1667, 0.427], ["Ga", 0.8333, 0.5, 0.427], ["Ga", 0.0, 0.8333, 0.427], ["Ga", 1.0, 0.3333, 0.427], ["N", 0.0, 0.5, 0.4135], ["N", 0.1667, 0.8333, 0.4135], ["N", 0.0, 0.0, 0.4135], ["N", 0.1667, 0.3333, 0.4135], ["N", 0.3333, 0.6667, 0.4135], ["N", 0.3333, 0.1667, 0.4135], ["N", 0.5, 0.5, 0.4135], ["N", 0.6667, 0.8333, 0.4135], ["N", 0.5, 0.0, 0.4135], ["N", 0.6667, 0.3333, 0.4135], ["N", 0.8333, 0.6667, 0.4135], ["N", 0.8333, 0.1667, 0.4135], ["Ga", 0.0, 0.5, 0.3723], ["Ga", 0.1667, 0.8333, 0.3723], ["Ga", 0.0, 0.0, 0.3723], ["Ga", 0.1667, 0.3333, 0.3723], ["Ga", 0.3333, 0.6667, 0.3723], ["Ga", 0.3333, 0.1667, 0.3723], ["Ga", 0.5, 0.5, 0.3723], ["Ga", 0.6667, 0.8333, 0.3723], ["Ga", 0.5, 0.0, 0.3723], ["Ga", 0.6667, 0.3333, 0.3723], ["Ga", 0.8333, 0.6667, 0.3723], ["Ga", 0.8333, 0.1667, 0.3723], ["N", 0.1667, 0.6667, 0.3588], ["N", 0.3333, 1.0, 0.3588], ["N", 0.1667, 0.1667, 0.3588], ["N", 0.3333, 0.5, 0.3588], ["N", 0.5, 0.8333, 0.3588], ["N", 0.5, 0.3333, 0.3588], ["N", 0.6667, 0.6667, 0.3588], ["N", 0.8333, 1.0, 0.3588], ["N", 0.6667, 0.1667, 0.3588], ["N", 0.8333, 0.5, 0.3588], ["N", 0.0, 0.8333, 0.3588], ["N", 1.0, 0.3333, 0.3588], ["H", 0.3333, 1.0, 0.3373], ["H", 0.1667, 0.1667, 0.3373], ["H", 0.3333, 0.5, 0.3373], ["H", 0.5, 0.8333, 0.3373], ["H", 0.6667, 0.6667, 0.3373], ["H", 0.6667, 0.1667, 0.3373], ["H", 0.8333, 0.5, 0.3373], ["H", 0.0, 0.8333, 0.3373], ["H", 1.0, 0.3333, 0.3373], ["Ga", 0.9972, 0.4963, 0.0013], ["Ga", 0.1615, 0.8279, 0.0055], ["Ga", 0.0022, 0.0012, 0.9943], ["Ga", 0.1675, 0.3333, 0.0064], ["Ga", 0.3322, 0.6647, 0.9997], ["Ga", 0.3391, 0.1674, 0.9993], ["Ga", 0.5, 0.4978, 0.9989], ["Ga", 0.661, 0.8268, 0.996], ["Ga", 0.4955, 0.9934, 0.0024], ["Ga", 0.6653, 0.3356, 0.0007], ["Ga", 0.8364, 0.6652, 0.001], ["Ga", 0.824, 0.1592, 0.9983], ["N", 0.1653, 0.6607, 0.0143], ["N", 0.3311, 0.9978, 0.0155], ["N", 0.167, 0.1641, 0.0119], ["N", 0.3337, 0.4985, 0.0146], ["N", 0.5003, 0.8283, 0.0143], ["N", 0.4988, 0.3344, 0.0139], ["N", 0.6685, 0.6663, 0.012], ["N", 0.8324, 0.9952, 0.0105], ["N", 0.6633, 0.166, 0.0133], ["N", 0.8337, 0.5003, 0.0155], ["N", 0.997, 0.837, 0.0136], ["N", 0.9948, 0.325, 0.0128], ["Ga", 0.1672, 0.6652, 0.0553], ["Ga", 0.3342, 0.0007, 0.0557], ["Ga", 0.1663, 0.1638, 0.0544], ["Ga", 0.3353, 0.5014, 0.0554], ["Ga", 0.5008, 0.8324, 0.0547], ["Ga", 0.5, 0.334, 0.0546], ["Ga", 0.6669, 0.6674, 0.0537], ["Ga", 0.8329, 0.9982, 0.0528], ["Ga", 0.6664, 0.1671, 0.0546], ["Ga", 0.8329, 0.5004, 0.0555], ["Ga", 0.9981, 0.8343, 0.0547], ["Ga", 0.9975, 0.3318, 0.0551], ["N", 0.0, 0.5, 0.0682], ["N", 0.1667, 0.8333, 0.0682], ["N", 0.0, 0.0, 0.0682], ["N", 0.1667, 0.3333, 0.0682], ["N", 0.3333, 0.6667, 0.0682], ["N", 0.3333, 0.1667, 0.0682], ["N", 0.5, 0.5, 0.0682], ["N", 0.6667, 0.8333, 0.0682], ["N", 0.5, 0.0, 0.0682], ["N", 0.6667, 0.3333, 0.0682], ["N", 0.8333, 0.6667, 0.0682], ["N", 0.8333, 0.1667, 0.0682], ["Ga", 0.0, 0.5, 0.1094], ["Ga", 0.1667, 0.8333, 0.1094], ["Ga", 0.0, 0.0, 0.1094], ["Ga", 0.1667, 0.3333, 0.1094], ["Ga", 0.3333, 0.6667, 0.1094], ["Ga", 0.3333, 0.1667, 0.1094], ["Ga", 0.5, 0.5, 0.1094], ["Ga", 0.6667, 0.8333, 0.1094], ["Ga", 0.5, 0.0, 0.1094], ["Ga", 0.6667, 0.3333, 0.1094], ["Ga", 0.8333, 0.6667, 0.1094], ["Ga", 0.8333, 0.1667, 0.1094], ["N", 0.1667, 0.6667, 0.1229], ["N", 0.3333, 1.0, 0.1229], ["N", 0.1667, 0.1667, 0.1229], ["N", 0.3333, 0.5, 0.1229], ["N", 0.5, 0.8333, 0.1229], ["N", 0.5, 0.3333, 0.1229], ["N", 0.6667, 0.6667, 0.1229], ["N", 0.8333, 1.0, 0.1229], ["N", 0.6667, 0.1667, 0.1229], ["N", 0.8333, 0.5, 0.1229], ["N", 0.0, 0.8333, 0.1229], ["N", 1.0, 0.3333, 0.1229], ["Ga", 0.1667, 0.6667, 0.1642], ["Ga", 0.3333, 1.0, 0.1642], ["Ga", 0.1667, 0.1667, 0.1642], ["Ga", 0.3333, 0.5, 0.1642], ["Ga", 0.5, 0.8333, 0.1642], ["Ga", 0.5, 0.3333, 0.1642], ["Ga", 0.6667, 0.6667, 0.1642], ["Ga", 0.8333, 1.0, 0.1642], ["Ga", 0.6667, 0.1667, 0.1642], ["Ga", 0.8333, 0.5, 0.1642], ["Ga", 0.0, 0.8333, 0.1642], ["Ga", 1.0, 0.3333, 0.1642], ["N", 0.0, 0.5, 0.1776], ["N", 0.1667, 0.8333, 0.1776], ["N", 0.0, 0.0, 0.1776], ["N", 0.1667, 0.3333, 0.1776], ["N", 0.3333, 0.6667, 0.1776], ["N", 0.3333, 0.1667, 0.1776], ["N", 0.5, 0.5, 0.1776], ["N", 0.6667, 0.8333, 0.1776], ["N", 0.5, 0.0, 0.1776], ["N", 0.6667, 0.3333, 0.1776], ["N", 0.8333, 0.6667, 0.1776], ["N", 0.8333, 0.1667, 0.1776], ["Ga", 0.0, 0.5, 0.2189], ["Ga", 0.1667, 0.8333, 0.2189], ["Ga", 0.0, 0.0, 0.2189], ["Ga", 0.1667, 0.3333, 0.2189], ["Ga", 0.3333, 0.6667, 0.2189], ["Ga", 0.3333, 0.1667, 0.2189], ["Ga", 0.5, 0.5, 0.2189], ["Ga", 0.6667, 0.8333, 0.2189], ["Ga", 0.5, 0.0, 0.2189], ["Ga", 0.6667, 0.3333, 0.2189], ["Ga", 0.8333, 0.6667, 0.2189], ["Ga", 0.8333, 0.1667, 0.2189], ["N", 0.1667, 0.6667, 0.2324], ["N", 0.3333, 1.0, 0.2324], ["N", 0.1667, 0.1667, 0.2324], ["N", 0.3333, 0.5, 0.2324], ["N", 0.5, 0.8333, 0.2324], ["N", 0.5, 0.3333, 0.2324], ["N", 0.6667, 0.6667, 0.2324], ["N", 0.8333, 1.0, 0.2324], ["N", 0.6667, 0.1667, 0.2324], ["N", 0.8333, 0.5, 0.2324], ["N", 0.0, 0.8333, 0.2324], ["N", 1.0, 0.3333, 0.2324], ["H", 0.3333, 1.0, 0.2538], ["H", 0.1667, 0.1667, 0.2538], ["H", 0.3333, 0.5, 0.2538], ["H", 0.5, 0.8333, 0.2538], ["H", 0.6667, 0.6667, 0.2538], ["H", 0.6667, 0.1667, 0.2538], ["H", 0.8333, 0.5, 0.2538], ["H", 0.0, 0.8333, 0.2538], ["H", 1.0, 0.3333, 0.2538], ["N", 0.7393, 0.2162, 0.826], ["O", 0.5797, 0.981, 0.7366], ["Si", 0.6165, 0.8707, 0.7512], ["O", 0.5546, 0.0028, 0.9063], ["Si", 0.7411, 0.8798, 0.8409], ["Si", 0.9912, 0.5541, 0.9006], ["O", 0.8445, 0.7459, 0.9146], ["O", 0.749, 0.1912, 0.7715], ["O", 0.7794, 0.8766, 0.8745], ["O", 0.7999, 0.1228, 0.6283], ["Si", 0.5602, 0.6054, 0.7208], ["Si", 0.5258, 0.1104, 0.8862], ["N", 0.2259, 0.4979, 0.668], ["Si", 0.3412, 0.1517, 0.927], ["Ta", 0.0146, 0.0101, 0.6933], ["O", 0.9613, 0.9689, 0.732], ["Si", 0.8935, 0.8333, 0.8847], ["Ta", 0.6139, 0.9726, 0.9418], ["N", 0.8604, 0.0106, 0.6728], ["Si", 0.8368, 0.4899, 0.9513], ["N", 0.9059, 0.6028, 0.7382], ["Ta", 0.8519, 0.506, 0.6464], ["Ta", 0.4263, 0.6285, 0.6563], ["N", 0.2719, 0.3086, 0.7831], ["Ta", 0.8054, 0.3502, 0.8541], ["Ta", 0.3576, 0.5108, 0.78], ["O", 0.1349, 0.2051, 0.6845], ["N", 0.6749, 0.118, 0.6769], ["N", 0.592, 0.8793, 0.8333], ["Si", 0.9246, 0.0249, 0.7612], ["Si", 0.3627, 0.0581, 0.6932], ["O", 0.8864, 0.6613, 0.9617], ["O", 0.189, 0.9826, 0.6848], ["O", 0.9941, 0.9851, 0.6278], ["O", 0.5303, 0.4482, 0.801], ["O", 0.1666, 0.8378, 0.9664], ["O", 0.4357, 0.5275, 0.7438], ["Ta", 0.3516, 0.9948, 0.822], ["Si", 0.3853, 0.5543, 0.8829], ["O", 0.4425, 0.6175, 0.9139], ["O", 0.5119, 0.0569, 0.6315], ["O", 0.1407, 0.2906, 0.6306], ["Si", 0.0719, 0.342, 0.8903], ["N", 0.0012, 0.4849, 0.6293], ["Si", 0.4191, 0.29, 0.7898], ["O", 0.0308, 0.9719, 0.9011], ["O", 0.4687, 0.7703, 0.7699], ["O", 0.1534, 0.8907, 0.8191], ["N", 0.2212, 0.5583, 0.7799], ["O", 0.8478, 0.6516, 0.6284], ["N", 0.0193, 0.9969, 0.9537], ["N", 0.6103, 0.8039, 0.9554], ["O", 0.5077, 0.5356, 0.867], ["O", 0.7195, 0.8093, 0.6297], ["O", 0.9719, 0.4204, 0.7582], ["Ta", 0.016, 0.8215, 0.9348], ["Ta", 0.5603, 0.139, 0.7498], ["Si", 0.1727, 0.1599, 0.8034], ["N", 0.4955, 0.0296, 0.7922], ["O", 0.4676, 0.1955, 0.9057], ["O", 0.377, 0.2019, 0.6275], ["Ta", 0.0183, 0.6062, 0.7666], ["O", 0.8502, 0.0389, 0.8298], ["Si", 0.5231, 0.976, 0.6614], ["O", 0.3699, 0.6713, 0.8645], ["O", 0.4892, 0.5152, 0.9611], ["O", 0.9734, 0.1854, 0.752], ["O", 0.2548, 0.9715, 0.9232], ["N", 0.7841, 0.4394, 0.6847], ["O", 0.2392, 0.4074, 0.8835], ["Si", 0.4657, 0.6367, 0.9477], ["O", 0.8417, 0.4846, 0.9177], ["O", 0.9589, 0.532, 0.8678], ["Si", 0.9758, 0.2054, 0.8332], ["N", 0.9674, 0.2932, 0.8613], ["N", 0.6819, 0.2952, 0.726], ["N", 0.457, 0.9499, 0.9629], ["O", 0.2938, 0.6701, 0.63], ["Si", 0.1949, 0.8456, 0.6627], ["O", 0.0111, 0.2032, 0.912], ["Ta", 0.9572, 0.7701, 0.8222], ["N", 0.674, 0.3466, 0.6308], ["Ta", 0.6142, 0.5533, 0.8343], ["O", 0.1153, 0.1893, 0.8328], ["N", 0.363, 0.1352, 0.962], ["O", 0.4723, 0.5439, 0.6289], ["Ta", 0.6699, 0.0512, 0.8047], ["N", 0.092, 0.6754, 0.6689], ["O", 0.9595, 0.4684, 0.9642], ["Si", 0.1455, 0.5811, 0.6504], ["O", 0.5072, 0.2625, 0.7674], ["N", 0.9354, 0.6141, 0.8022], ["O", 0.3293, 0.7754, 0.8156], ["O", 0.9624, 0.2862, 0.6707], ["O", 0.4423, 0.6068, 0.8171], ["N", 0.7505, 0.7451, 0.8242], ["Si", 0.769, 0.4822, 0.7195], ["N", 0.366, 0.9231, 0.677], ["Si", 0.8608, 0.8945, 0.6475], ["Si", 0.6641, 0.2608, 0.6901], ["O", 0.2104, 0.7811, 0.7656], ["O", 0.1968, 0.8857, 0.6301], ["O", 0.7014, 0.4557, 0.8448], ["O", 0.2354, 0.2071, 0.9211], ["O", 0.3942, 0.0724, 0.7266], ["O", 0.6523, 0.5318, 0.7216], ["O", 0.0675, 0.4651, 0.9083], ["O", 0.5019, 0.5973, 0.6892], ["O", 0.6855, 0.2406, 0.8821], ["Si", 0.3171, 0.9651, 0.955], ["N", 0.9497, 0.7659, 0.8611], ["O", 0.9785, 0.2712, 0.8023], ["O", 0.9262, 0.8354, 0.6726], ["O", 0.6851, 0.3869, 0.9638], ["N", 0.4946, 0.2093, 0.6777], ["N", 0.3225, 0.1521, 0.8112], ["Si", 0.8271, 0.1383, 0.6616], ["O", 0.0364, 0.0317, 0.7864], ["O", 0.3297, 0.6322, 0.9622], ["N", 0.4308, 0.0361, 0.8574], ["O", 0.6381, 0.7699, 0.7296], ["O", 0.7643, 0.1132, 0.9608], ["N", 0.7553, 0.9506, 0.7737], ["Si", 0.0663, 0.1025, 0.9237], ["Si", 0.5131, 0.2149, 0.6414], ["Si", 0.4336, 0.7349, 0.8337], ["O", 0.5281, 0.8338, 0.6565], ["Si", 0.1224, 0.319, 0.6631], ["O", 0.0754, 0.7124, 0.9138], ["Si", 0.3116, 0.7355, 0.7806], ["Si", 0.9205, 0.2717, 0.7707]]}, "definitions": "The barrier for holes is the channel's valence edge less the insulator's, and that for electrons is the insulator's conduction edge less the channel's. By our own rule, the glass's valence edge passes over one filled level for every 20 anions, which in oxides usually puts it 0.2 to 0.7 eV under the highest, and with nitrogen can put it further. Its conduction edge passes over up to as many empty levels that are spread over fewer than ten atoms.", "run_times": ["r²SCAN and HSE06 on the channel's crystal (4 atoms): 11 s on 16 vCPUs (Intel Xeon).", "melt, quench and vibrations of the glass with PET-MAD, 6 runs (115 atoms): 1,551 to 2,114 s each on 4 vCPUs (AMD EPYC).", "r²SCAN relaxation of the glass in the DFT code, 6 runs (115 atoms): 243 to 648 s each on 16 vCPUs (AMD EPYC, Intel Xeon).", "levels of the glass in the DFT code, once with HSE06 and twice with dielectric-dependent PBE0, 6 runs (115 atoms): 191 to 747 s each on 16 vCPUs (AMD EPYC, Intel Xeon).", "melt and quench of the insulator on the channel with PET-MAD, 10 runs (299 atoms): 1,146 to 1,755 s each on 16 vCPUs (AMD EPYC, Intel Xeon).", "r²SCAN relaxation of the stack in the DFT code, 10 runs (389 atoms): 468 to 1,079 s each on 16 vCPUs (AMD EPYC, Intel Xeon)."]}